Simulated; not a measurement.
{"formula": "Sr2Ga2O5", "space_group": "Pbca", "property": "refractive index and optical absorption", "method": {"name": "r²SCAN by independent particles, moved to HSE06's gap, without excitons, local fields, phonons or spin–orbit coupling", "program": "dft", "known_error": "In our tests on 54 crystals with direct gaps over 1.2 eV, it missed the refractive index measured below the gap by 3% on average, while Abbe numbers were about a quarter too high, and absorption near the edge was often only half the measured."}, "notes": ["The remaining notes are on the crystal's structure and ground state.", "The measured crystal that matches it was made under high pressure, and may be only metastable at normal pressure.", "The gap in r²SCAN is typically 20 to 30% too narrow, by our tests."], "values": {"refractive_index_at_long_wavelengths": 1.79, "electronic_permittivity": 3.19, "refractive_index_at_589_nm": 1.81, "birefringence_at_long_wavelengths": 0.002, "birefringence_at_589_nm": 0.002, "abbe_number": 43, "onset_of_direct_absorption_at_1_per_μm_eV": 4.91, "onset_above_band_gap_eV": 0.08, "onset_of_direct_absorption_at_10_per_μm_eV": 5.59, "direct_absorption_at_589_nm_per_μm": 0, "efficiency_of_an_ideal_solar_cell_0.5_μm_thick_by_direct_absorption_percent": 0.0}, "structure": {"cell": {"a": 9.647, "b": 10.71, "c": 9.982}, "sites": [["Sr", "8c", 0.0061, 0.2489, 0.0056], ["Sr", "8c", 0.2487, 0.2275, 0.2458], ["Ga", "8c", 0.0378, 0.0303, 0.7361], ["Ga", "8c", 0.2329, 0.5046, 0.9659], ["O", "8c", 0.0106, 0.6925, 0.7334], ["O", "8c", 0.0903, 0.0617, 0.3588], ["O", "8c", 0.1086, 0.5606, 0.3808], ["O", "8c", 0.1927, 0.068, 0.628], ["O", "8c", 0.2434, 0.6742, 0.9869]], "relaxed_in": "r²SCAN", "starting_structure": "a measured one from the Crystallography Open Database"}, "ground_state": {"method": "r²SCAN", "program": "dft", "energy_above_hull_meV_per_atom": 0, "magnetic_order": "none"}, "notes_on_the_results": {"notes": ["Every transition is moved up by 1.07 eV, which makes the least direct gap 4.82 eV, as in HSE06. That is also its band gap.", "The transition across r²SCAN's least direct gap, at Γ, is allowed: its Kane energy 2|p|²/m is 1.11 eV, as a mean over polarisations (3.3 along a, 0.00 along b and 0.00 along c). That is summed over the 2 transitions within about 0.03 eV of the lowest. Another strong transition lies only 0.09 eV higher, and isn't counted.", "Some polarisation reaches 1 per μm at 4.85 eV, and at 4.94 eV all of them do, a spread of 0.10 eV. By axis, it is first reached at 4.85 eV along a, 4.92 eV along b and 4.94 eV along c.", "The onsets share the error of HSE06's gap. In our tests on crystals other than halides to which it gave 4 to 6 eV, HSE06 missed 14 measured band gaps by 0.4 eV on average, nearly always too narrow, and 28 edges of absorption by as much, either way."]}, "run_times": {"this_property": ["HSE06 single point (72 atoms, 4 k-points): 30 s on 32 vCPUs (AMD EPYC).", "r²SCAN single point with independent-particle optics, 2 runs (72 atoms, 3×3×3 k-mesh): 70 s (1 k-point for the optics, 204 empty bands) and 22 min (298 empty bands) on 16 vCPUs (AMD EPYC).", "Together these used 6.4 vCPU-hours."]}}